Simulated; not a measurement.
{"material": "CrB₂ on GaN(10-10)", "family": "contacts to nitride semiconductors", "design": {"semiconductor": "GaN", "face": "(10-10)", "contact": "CrB2"}, "name": "CrB₂ on GaN(10-10)", "semiconductor": "GaN", "semiconductor_face": "(10-10)", "contact": "CrB2", "contact_structure": "AlB₂ type", "contact_space_group": "P6/mmm", "spin": "collinear, started from parallel moments", "terminating_element": null, "segregated_element": null, "method": "Periodic cells of alternating semiconductor and contact, each with two interfaces and its own orientation of the contact, which takes the strain. The learned potential PET-MAD chose each cell's endings and arrangement. Our DFT code then relaxed all but the semiconductor's middle in r²SCAN (PAW, 480 eV). That build's own runs of the bulk crystals set its energies and levels against tables of the crystals' lattices, energies of formation and HSE06 band edges. Those tables and the comparison with measurements were made beforehand, with older builds of our DFT code. A barrier joins r²SCAN's Fermi level to the bulk's HSE06 band edges through the electrostatic potential in that middle, with spin–orbit coupling in the valence edge. It and the interface energy are means of the cell's two interfaces. The interface energy is against the bulk semiconductor and the strained contact, whose strain energy is r²SCAN's, at the chemical potentials given, which are in the middle of any range that is left free, and against the pure element for any added atoms. What any stress in that crystal adds to their difference is taken out. The comparison with measurements doesn't test that strain energy. The interface energy with no reservoir has each cell at the potentials that favour it least, of those that the two crystals allow. A relaxation has settled once its forces are under 0.12 eV/Å and the next step promises under 0.03 eV, or once they are under 0.35 eV/Å and two steps have gained under 0.03 eV.", "check_against_measurements": {"summary": "This method failed its comparison with measurements on such contacts. Against published electron barriers of 13 contacts on GaN and AlN, it was 1.16 eV off (root mean square), though studies of n-type and p-type layers differ by more than that among themselves. Within one study, the difference between two contacts was 1.00 eV off, which is worse than the 0.42 eV of predicting none. AlGaN₂, BN, most compounds and interface energies are unchecked. That comparison came before the search was made to favour stoichiometric faces, and a rerun of most of its cases was still worse than predicting none. The calculated gaps of GaN and AlN are 3.15 and 5.61 eV, against a measured 3.43 (Liu et al., MRS Proceedings) and 6.02 (Physical Review B 82, 075208, 2010). So these values are this method's, and aren't known to be a real contact's.", "properties": {}}, "notes": ["with one cell, the barrier is that of the arrangement found, and another search could give a different one", "every interface is clean and at 0 K; the search lets the outer 3 to 4 Å of each crystal mix, which for a reactive metal can take up most or all of the contact, as that may be only 11 Å thick", "the search is short and can miss the lowest arrangement, and the barriers have no image lowering or band bending", "the k-mesh is shifted to leave out the zone's centre, so states at a band's very edge aren't sampled; a negative barrier means that the Fermi level lies in the band, and its size is rough", "VASP supplied the band edges' small steps from the k-mesh to the true extrema, and the spin–orbit shift", "in choosing the cells, any more or less N than a stoichiometric face has was priced at whichever end of the semiconductor's range of chemical potentials favours it least"], "electron_barrier_eV": 0.99, "hole_barrier_eV": 2.16, "hse06_band_gap_eV": 3.15, "interface_energy_J_per_m2": 1.82, "interface_energy_with_no_reservoir_J_per_m2": 2.13, "values_are": "means over the cells", "cells_without_a_result": 0, "barrier_standard_error_eV": 0.27, "barrier_standard_error_is": "from the 0.27 eV by which such a contact's cells usually scatter", "chemical_potentials_against_the_elements_eV": {"Ga": -0.65, "N": -0.65, "Cr": -0.64, "B": -0.32}, "cells": [{"contact_face": "(11-21)", "contact_strains_percent": [0.6, -6.2], "area_angstrom2": 33.1, "formula": "B40Cr18Ga32N32", "electron_barrier_eV": 0.99, "hole_barrier_eV": 2.16, "interface_energy_J_per_m2": 1.82, "k_mesh": [6, 4, 1], "largest_force_eV_per_angstrom": 0.085, "relaxation_settled": true, "thickest_mixed_layer_angstrom": 0.0, "contact_atoms": 58, "contact_atoms_over_3.6_angstrom_from_the_semiconductors": 38, "structure_from_the_learned_potential": {"lattice_angstrom": [[0.0, 5.194, 0.0], [-6.377, 0.0, 0.0], [-0.247, 2.605, 35.701]], "species": ["B", "B", "B", "B", "Cr", "Cr", "B", "B", "B", "B", "Cr", "Cr", "B", "B", "B", "B", "N", "N", "Ga", "Ga", "Ga", "Ga", "N", "N", "N", "N", "Ga", "Ga", "N", "Ga", "N", "Ga", "Ga", "N", "Ga", "N", "Ga", "N", "Ga", "N", "Ga", "N", "Ga", "N", "Ga", "N", "Ga", "N", "Ga", "N", "Ga", "N", "Ga", "N", "Ga", "N", "Ga", "N", "Ga", "N", "Ga", "N", "Ga", "N", "Ga", "N", "Ga", "N", "Ga", "Ga", "N", "N", "N", "N", "Ga", "Ga", "Ga", "Ga", "N", "N", "B", "B", "B", "B", "Cr", "Cr", "B", "B", "B", "B", "Cr", "Cr", "B", "B", "B", "B", "Cr", "Cr", "B", "B", "B", "B", "Cr", "Cr", "B", "B", "B", "B", "Cr", "Cr", "B", "B", "B", "B", "Cr", "Cr", "B", "B", "B", "B", "Cr", "Cr"], "cartesian_positions_angstrom": [[-3.026, 0.148, -14.537], [-6.216, 0.973, -14.531], [-3.016, 3.572, -14.51], [-6.206, 2.74, -14.507], [-1.076, 4.41, -13.913], [-4.262, 1.894, -13.906], [-2.448, 1.036, -13.133], [-5.646, 0.091, -13.122], [-2.418, 2.755, -13.041], [-5.602, 3.56, -13.043], [-3.658, 4.497, -12.784], [-0.478, 1.829, -12.78], [-1.687, 0.084, -12.028], [-4.925, 1.038, -11.954], [-1.814, 3.594, -11.626], [-5.021, 2.693, -11.606], [-4.813, 3.241, -10.207], [-1.63, 3.254, -10.148], [-4.711, 5.211, -10.138], [-1.538, 0.069, -9.984], [-0.02, 2.586, -9.239], [-3.217, 2.586, -9.237], [-6.305, 0.639, -9.144], [-3.169, 0.646, -9.14], [-3.202, 3.231, -7.394], [-0.009, 3.23, -7.392], [-6.357, 5.185, -7.315], [-3.186, 5.187, -7.314], [-1.586, 0.636, -6.43], [-1.601, 2.593, -6.451], [-4.774, 0.638, -6.414], [-4.79, 2.591, -6.447], [-4.781, -0.002, -4.58], [-4.784, 3.237, -4.612], [-1.593, -0.001, -4.587], [-1.596, 3.237, -4.614], [-0.0, 2.599, -3.682], [-0.0, 0.642, -3.682], [-3.188, 2.599, -3.682], [-3.188, 0.642, -3.682], [-3.188, 0.002, -1.841], [-3.188, 3.239, -1.841], [-0.0, 0.002, -1.841], [-0.0, 3.239, -1.841], [-4.783, 2.599, -0.92], [-4.783, 0.642, -0.92], [-1.594, 2.599, -0.92], [-1.594, 0.642, -0.92], [-1.594, 0.002, 0.92], [-1.594, 3.239, 0.92], [-4.783, 0.002, 0.92], [-4.783, 3.239, 0.92], [-3.188, 2.599, 1.841], [-3.188, 0.642, 1.841], [-0.0, 2.599, 1.841], [-0.0, 0.642, 1.841], [-0.0, 0.002, 3.682], [-0.0, 3.239, 3.682], [-3.188, 0.002, 3.682], [-3.188, 3.239, 3.682], [-1.595, 2.597, 4.58], [-1.593, 0.642, 4.611], [-4.783, 2.598, 4.588], [-4.782, 0.642, 4.614], [-1.587, 5.195, 6.446], [-1.602, 3.242, 6.413], [-4.775, 5.197, 6.451], [-4.792, 3.24, 6.429], [-3.189, 2.598, 7.312], [-0.019, 2.597, 7.314], [-3.175, 0.642, 7.393], [-6.369, 0.642, 7.393], [-3.208, 3.253, 9.138], [-0.072, 3.249, 9.144], [-3.159, 5.194, 9.235], [-6.356, 5.195, 9.238], [-4.838, 2.678, 9.981], [-1.664, 2.626, 10.135], [-4.745, 0.668, 10.147], [-1.564, 0.654, 10.208], [-1.355, 0.105, 11.605], [-4.564, 1.009, 11.623], [-1.457, 3.644, 11.952], [-4.698, 2.692, 12.026], [-5.903, 4.435, 12.775], [-2.723, 1.91, 12.777], [-3.96, 0.167, 13.038], [-0.778, 0.973, 13.042], [-0.732, 2.697, 13.12], [-3.932, 3.645, 13.13], [-2.117, 4.512, 13.905], [-5.302, 1.82, 13.916], [-0.166, 0.15, 14.508], [-3.356, 0.99, 14.51], [-0.153, 3.583, 14.526], [-3.342, 2.754, 14.529], [-4.616, 4.518, 15.224], [-1.429, 1.827, 15.222], [-5.869, 2.732, 15.836], [-2.711, 0.148, 15.865], [-5.908, 0.99, 15.873], [-2.681, 3.602, 15.836], [-3.948, 1.911, 16.441], [-0.758, 4.412, 16.439], [-5.237, 0.138, 17.205], [-2.036, 2.712, 17.193], [-5.219, 3.622, 17.191], [-2.041, 1.002, 17.199], [-3.237, 4.404, 17.746], [-0.049, 1.938, 17.754], [-4.562, 2.738, 18.516], [-1.369, 0.134, 18.501], [-4.562, 1.004, 18.505], [-1.38, 3.595, 18.518], [-2.694, 1.864, 19.294], [-5.883, 4.457, 19.293], [-3.9, 0.134, 19.818], [-0.732, 2.716, 19.84], [-3.918, 3.613, 19.839], [-0.707, 0.998, 19.814], [-2.002, 4.505, 20.497], [-5.191, 1.83, 20.495]]}, "structure_relaxed_in_r2scan": {"lattice_angstrom": [[0.0, 5.194, 0.0], [-6.377, 0.0, 0.0], [-0.473, 2.602, 35.864]], "species": ["B", "B", "B", "B", "Cr", "Cr", "B", "B", "B", "B", "Cr", "Cr", "B", "B", "B", "B", "N", "N", "Ga", "Ga", "Ga", "Ga", "N", "N", "N", "N", "Ga", "Ga", "N", "Ga", "N", "Ga", "Ga", "N", "Ga", "N", "Ga", "N", "Ga", "N", "Ga", "N", "Ga", "N", "Ga", "N", "Ga", "N", "Ga", "N", "Ga", "N", "Ga", "N", "Ga", "N", "Ga", "N", "Ga", "N", "Ga", "N", "Ga", "N", "Ga", "N", "Ga", "N", "Ga", "Ga", "N", "N", "N", "N", "Ga", "Ga", "Ga", "Ga", "N", "N", "B", "B", "B", "B", "Cr", "Cr", "B", "B", "B", "B", "Cr", "Cr", "B", "B", "B", "B", "Cr", "Cr", "B", "B", "B", "B", "Cr", "Cr", "B", "B", "B", "B", "Cr", "Cr", "B", "B", "B", "B", "Cr", "Cr", "B", "B", "B", "B", "Cr", "Cr"], "cartesian_positions_angstrom": [[-2.993, 0.132, -14.564], [-6.179, 0.969, -14.565], [-2.982, 3.565, -14.534], [-6.173, 2.727, -14.532], [-1.072, 4.427, -13.927], [-4.264, 1.864, -13.914], [-2.434, 1.02, -13.138], [-5.619, 0.093, -13.13], [-2.428, 2.74, -13.02], [-5.608, 3.555, -13.032], [-3.634, 4.489, -12.768], [-0.463, 1.816, -12.752], [-1.702, 0.068, -12.03], [-4.911, 1.037, -11.967], [-1.821, 3.587, -11.635], [-5.012, 2.685, -11.625], [-4.812, 3.252, -10.221], [-1.627, 3.252, -10.154], [-4.721, 5.238, -10.149], [-1.535, 0.088, -10.003], [-0.015, 2.603, -9.246], [-3.218, 2.596, -9.25], [-6.305, 0.658, -9.133], [-3.17, 0.657, -9.136], [-3.201, 3.239, -7.393], [-0.006, 3.239, -7.391], [-6.358, 5.195, -7.324], [-3.186, 5.195, -7.327], [-1.586, 0.642, -6.425], [-1.602, 2.598, -6.46], [-4.774, 0.643, -6.41], [-4.788, 2.596, -6.454], [-4.781, -0.001, -4.586], [-4.784, 3.238, -4.608], [-1.593, 0.001, -4.594], [-1.596, 3.238, -4.612], [0.0, 2.599, -3.682], [0.0, 0.642, -3.682], [-3.188, 2.599, -3.682], [-3.188, 0.642, -3.682], [-3.188, 0.002, -1.841], [-3.188, 3.239, -1.841], [0.0, 0.002, -1.841], [0.0, 3.239, -1.841], [-4.783, 2.599, -0.92], [-4.783, 0.642, -0.92], [-1.594, 2.599, -0.92], [-1.594, 0.642, -0.92], [-1.594, 0.002, 0.92], [-1.594, 3.239, 0.92], [-4.783, 0.002, 0.92], [-4.783, 3.239, 0.92], [-3.188, 2.599, 1.841], [-3.188, 0.642, 1.841], [0.0, 2.599, 1.841], [0.0, 0.642, 1.841], [0.0, 0.002, 3.682], [0.0, 3.239, 3.682], [-3.188, 0.002, 3.682], [-3.188, 3.239, 3.682], [-1.595, 2.596, 4.586], [-1.593, 0.641, 4.608], [-4.784, 2.599, 4.594], [-4.781, 0.642, 4.611], [-1.589, 5.193, 6.453], [-1.603, 3.24, 6.41], [-4.774, 5.196, 6.459], [-4.791, 3.24, 6.425], [-3.19, 2.599, 7.327], [-0.019, 2.598, 7.324], [-3.175, 0.643, 7.392], [-6.37, 0.642, 7.39], [-3.207, 3.258, 9.136], [-0.071, 3.258, 9.132], [-3.158, 5.197, 9.249], [-6.361, 5.204, 9.246], [-4.842, 2.689, 10.002], [-1.656, 2.644, 10.149], [-4.749, 0.659, 10.154], [-1.564, 0.659, 10.221], [-1.364, 0.092, 11.625], [-4.552, 0.995, 11.635], [-1.464, 3.638, 11.966], [-4.671, 2.67, 12.029], [-5.911, 4.417, 12.75], [-2.741, 1.897, 12.768], [-3.946, 0.147, 13.02], [-0.767, 0.962, 13.031], [-0.755, 2.694, 13.129], [-3.94, 3.621, 13.137], [-2.11, 4.465, 13.912], [-5.301, 1.834, 13.925], [-0.201, 0.135, 14.531], [-3.392, 0.973, 14.533], [-0.194, 3.571, 14.564], [-3.38, 2.734, 14.562], [-4.649, 4.461, 15.151], [-1.461, 1.844, 15.152], [-5.955, 2.72, 15.912], [-2.77, 0.131, 15.9], [-5.962, 0.976, 15.905], [-2.765, 3.582, 15.912], [-4.043, 1.853, 16.551], [-0.853, 4.448, 16.546], [-5.332, 0.119, 17.252], [-2.142, 2.718, 17.255], [-5.331, 3.584, 17.256], [-2.142, 0.989, 17.25], [-3.422, 4.452, 17.93], [-0.234, 1.852, 17.93], [-4.704, 2.718, 18.608], [-1.514, 0.119, 18.611], [-4.704, 0.989, 18.613], [-1.516, 3.584, 18.607], [-2.803, 1.852, 19.312], [-5.993, 4.449, 19.317], [-4.076, 0.132, 19.963], [-0.892, 2.721, 19.951], [-4.081, 3.582, 19.951], [-0.884, 0.976, 19.958], [-2.197, 4.462, 20.713], [-5.385, 1.844, 20.711]]}}], "notes_on_the_results": {"notes": ["the search could add or remove atoms at the chemical potentials given, as if from a reservoir, and the interface energy includes what that gained; had the two crystals been their only source, with pure elements left over, the same cells would give 2.13 J/m², or less if those elements reacted in turn", "the learned potential has no spin; in r²SCAN the moments were started parallel, and some may have turned over; no other start was tried, though another order may lie lower, and the real crystal may be antiferromagnetic or nonmagnetic"]}, "run_times": ["structure search with the learned potential PET-MAD, 4 runs (113 to 122 atoms): 531 to 858 s each on 16 vCPUs (AMD EPYC).", "r²SCAN relaxation in our DFT code (122 atoms): 4,810 s on 16 vCPUs (AMD EPYC).", "r²SCAN relaxation of a contact's cell in our DFT code (122 atoms): 151 s on 32 vCPUs (AMD EPYC).", "r²SCAN single point of a contact's cell in our DFT code (122 atoms): 463 s on 60 vCPUs (AMD EPYC).", "r²SCAN single point of the bulk semiconductor in our DFT code (4 atoms): 3 s on 16 vCPUs (AMD EPYC).", "r²SCAN single points of the bulk references in our DFT code, 4 runs (1 to 12 atoms): 4 to 9 s each on 8 vCPUs (AMD EPYC, Intel Xeon).", "r²SCAN single points of the bulk references in our DFT code, 2 runs (2 to 4 atoms): 5 to 7 s each on 16 vCPUs (AMD EPYC).", "r²SCAN relaxation of the bulk contact, strained and unstrained, in our DFT code (3 atoms): 48 s on 4 vCPUs (AMD EPYC)."]}